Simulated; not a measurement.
{"formula": "Li3Ca2PaSe6", "space_group": "C2/m", "property": "band gap", "method": {"name": "HSE06, without phonons or spin–orbit coupling, but for the values that name the coupling", "program": "dft", "known_error": "In our three tests on gaps that end in an empty f level, HSE06 without spin–orbit coupling lay 0 to 1.1 eV above the measured optical gap."}, "notes": ["HSE06's band edges were sought on its k-mesh, at points where the ground state's bands lie at or near their edges, and where its own levels pointed to a narrower gap. So a place that symmetry doesn't fix is usually taken from those bands, and is only rough.", "The change that spin–orbit coupling makes to the gap is from HSE06 made self-consistent with it.", "Coordinates of k are in the reciprocal axes of the conventional cell.", "The remaining notes are on the crystal's structure and ground state.", "Few compounds of Pa have been made, so a missing competing phase is likelier than usual."], "values": {"band_gap_eV": 2.84, "gap_type": "indirect", "valence_top_at": "near k = (0.28, 0, −0.03)", "conduction_bottom_at": "zone-boundary point k = (0, 1, 0.5)", "least_direct_gap_eV": 2.91, "least_direct_gap_at": "zone-boundary point k = (0, 1, 0.5)", "band_gap_with_spin_orbit_eV": 2.74, "least_direct_gap_with_spin_orbit_eV": 2.77}, "structure": {"cell": {"a": 7.121, "b": 12.389, "c": 6.872, "beta": 109.95}, "sites": [["Li", "2a", 0, 0, 0], ["Li", "4g", 0, 0.3446, 0], ["Ca", "4h", 0, 0.168, 0.5], ["Pa", "2d", 0, 0.5, 0.5], ["Se", "4i", 0.2627, 0, 0.7477], ["Se", "8j", 0.2413, 0.342, 0.7542]], "relaxed_in": "r²SCAN", "starting_structure": "a calculated one from the Alexandria database"}, "ground_state": {"method": "r²SCAN", "program": "dft", "energy_above_hull_meV_per_atom": 0, "band_gap_eV": 1.91, "band_gap_with_spin_orbit_eV": 1.78, "magnetic_order": "none"}, "run_times": {"this_property": ["HSE06 single point with band energies, 2 runs (12 atoms): 38 s (18 k-points, bands at 3 k-points) and 2.8 min (36 k-points, bands at 7 k-points) on 16 vCPUs.", "HSE06+SOC single point with band energies (12 atoms, 18 k-points, bands at 3 k-points): 5.9 min on 16 vCPUs (AMD EPYC).", "Together these used 2.5 vCPU-hours."]}}